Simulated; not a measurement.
{"material": "amorphous SiO₂/largely crystalline HfO₂ with an oxide layer of Be, at 10.9×10¹⁴ cations/cm²", "family": "thinner and thicker dipole layers between amorphous silica and largely crystalline hafnia", "design": {"dopant": "Be", "codopant": null, "share": 50, "cations": 12}, "added_cations_1e14_per_cm2": {"Be": 10.88}, "method": "Learned potentials made this structure. NEP89 quenched the two films, and PET-MAD relaxed them, and then, with every mass set to 25 u, melted the middle of the stack at 5000 K, held it at 3200 K for 4.5 ps, cooled it to 1400 K in 9 ps and then to 100 K, and relaxed it. r²SCAN at 500 eV (PAW, Γ point, dipole correction) then relaxed it for up to 12 steps, towards 0.12 eV/Å. Atoms tagged 0 stayed where the potentials put them, and those tagged 2 moved as one body. The undoped stacks' and crystalline oxides' values were calculated beforehand in the DFT code, with the same PAW files. A threshold shift is the vacuum step of a blank, which is the same stack with a layer of HfO₂, less this stack's. The blank's layer has as many cations as this one. What HSE06 adds to the blank is taken from a blank with eight. No cell was tested for whether bonds still join the silica to the hafnia.", "check_against_measurements": "At this dose the method failed its check. With La, Al and Y, mean shifts from the blank were 0.37 V off, where predicting no shift gives 0.29, though the three came out in the measured order. From the stack with no layer, which wasn't the check's zero, they were 0.20 V off. The measured values were interpolated or scaled from other doses, and the other elements and quantities are unchecked at this one. No measured shift was compared for Be.", "limits": "There is no silicon channel, gate metal or fixed charge, and the layer was put at the interface by hand. The potentials have no explicit long-range electrostatics. PET-MAD's energies favour large dipoles more than r²SCAN's do, so it probably exaggerates differences between layers. The slab's free faces can set its gap. The melt's height is fixed by an assumed volume for each oxide, which the added thickness mostly repeats.", "note": "This is one small glass. Its step scatters from glass to glass by 0.6 to 1.2 V, depending on the layer, so only the mean of many is a prediction. A state's shares are as the DFT code divides it among the atoms, and another division would give other shares.", "zero_of_the_shifts": "The blank only adds HfO₂ to HfO₂, which should shift nothing, yet its vacuum step lies 0.41 ± 0.05 V from that of the stack with no layer, for an unknown cause. So the zero of these shifts is unsure by about that much, and those from the blank were mostly more negative than the measured ones. This layer's mean shift is negative from the blank and positive from the stack with no layer, so the calculation doesn't show which way it moves a threshold.", "threshold_shift_of_all_cells_V": {"mean": -0.054, "standard_error": 0.084, "cells": 128, "mean_from_the_stack_with_no_layer": 0.356}, "r2SCAN": {"vacuum_step_hafnia_less_silica_eV": -0.948, "slab_gap_eV": 4.528, "highest_filled_state_shares": {"O": 0.95, "Si": 0.0, "Hf": 0.05, "Be": 0.0}, "lowest_empty_state_shares": {"O": 0.4, "Si": 0.0, "Hf": 0.59, "Be": 0.0}, "threshold_shift_V": 0.248, "largest_force_left_eV_per_angstrom": 0.098, "dopants": {"Be": {"effective_coordination_number": 3.18, "oxygen_bond_angstrom": 1.588, "share_of_its_oxygens_on_Si": 0.74, "share_of_its_oxygens_on_Hf": 0.22}}, "Si_O_Si_bridges": 39, "oxygens_on_one_Si": 18, "O_O_bonds": 0}, "structure_from_the_learned_potentials": {"cell_angstrom": [10.5, 10.5, 29.0], "elements": "O O O O O O Si Si O Si Si O Si Si O O O Si O O O O O Si O Si O O O O O O Si O O Si Si Si O Si O O O O Si O O O Si O O Si Si Si O Si O O O Si O Si O O O Si O O O Si O O O Hf O Hf O O Hf O O O O O Hf Hf O O O O O O Hf O Hf O O O O Hf O O O O O O Hf Hf Hf Hf O O Hf O O O Hf Hf O O O Hf O O O Hf Hf Hf O Hf O O O Hf Hf O O Hf O O O O O Hf O Be O Be Be Be O O Be Be Be Be O O Be O O Be Be O O Be O O", "tags": "010010110101110000001111100001100101110110010101000011100010001111111111211221122212122212112112111122211112121122222122212122222121121112112111111111111111111111111111", "positions_angstrom": [[6.141, 8.973, 7.771], [8.228, 5.175, 13.134], [9.391, 1.949, 9.53], [10.166, 5.298, 6.724], [0.995, 7.67, 10.222], [6.963, 2.756, 8.883], [8.336, 3.206, 9.636], [8.914, 7.235, 16.325], [1.742, 6.793, 5.952], [4.671, 8.779, 10.868], [8.683, 5.002, 7.331], [8.548, 0.337, 11.586], [4.032, 5.918, 14.639], [3.338, 8.982, 13.663], [5.403, 3.307, 6.925], [3.148, 7.397, 8.129], [1.824, 9.548, 8.454], [3.17, 6.574, 6.725], [3.683, 3.306, 8.903], [4.172, 9.455, 9.52], [6.098, 9.347, 11.311], [9.799, 10.332, 13.854], [7.519, 9.275, 13.45], [2.797, 3.84, 10.169], [2.077, 6.311, 12.032], [0.199, 6.823, 6.475], [8.494, 9.266, 7.047], [4.538, 7.1, 5.996], [6.724, 8.22, 5.475], [2.172, 2.633, 10.942], [0.112, 3.724, 15.728], [7.877, 6.436, 7.109], [0.592, 8.653, 9.041], [1.67, 5.001, 9.786], [10.077, 9.801, 9.524], [9.026, 0.416, 9.983], [1.104, 6.154, 10.798], [7.037, 10.274, 12.28], [7.638, 0.006, 9.285], [9.016, 8.955, 13.99], [4.225, 2.006, 14.201], [3.407, 5.007, 6.976], [8.854, 4.558, 8.904], [10.104, 5.773, 11.351], [5.357, 8.448, 6.414], [10.253, 6.386, 16.253], [4.016, 9.436, 6.756], [0.748, 0.956, 12.475], [8.147, 7.855, 6.265], [7.968, 3.675, 6.645], [6.979, 1.038, 6.938], [7.304, 10.127, 7.758], [3.055, 3.19, 14.38], [5.15, 5.588, 10.487], [3.985, 4.604, 10.992], [4.506, 4.257, 7.892], [0.11, 7.644, 7.877], [5.345, 5.358, 8.805], [4.573, 9.837, 14.154], [3.329, 9.028, 8.204], [9.567, 7.525, 5.497], [6.842, 2.643, 7.273], [8.023, 3.376, 11.186], [5.333, 0.193, 18.05], [3.462, 8.862, 11.987], [8.076, 3.54, 12.773], [6.256, 5.563, 11.624], [1.894, 9.436, 14.07], [4.495, 7.131, 10.771], [9.637, 6.027, 12.872], [9.48, 7.587, 13.22], [1.656, 3.032, 13.556], [10.393, 3.608, 23.523], [3.486, 9.378, 18.112], [10.425, 7.811, 19.668], [10.392, 10.299, 21.997], [5.142, 9.18, 21.71], [6.843, 5.312, 19.88], [5.194, 6.768, 19.296], [5.141, 6.458, 21.511], [5.142, 3.929, 21.701], [6.89, 3.609, 23.52], [8.666, 10.45, 17.955], [8.642, 9.184, 21.705], [4.988, 1.648, 19.355], [6.892, 5.047, 21.991], [10.394, 6.415, 23.463], [10.39, 1.165, 23.474], [6.829, 2.555, 19.721], [1.641, 9.179, 21.706], [10.374, 5.313, 19.857], [3.644, 5.347, 19.515], [1.641, 7.706, 23.094], [3.207, 2.672, 19.173], [3.543, 4.345, 17.617], [8.643, 3.934, 21.708], [1.51, 0.034, 17.834], [1.689, 8.119, 17.859], [8.542, 2.789, 17.849], [6.902, 9.389, 18.322], [5.15, 1.208, 21.513], [8.642, 6.461, 21.508], [3.389, 8.855, 23.525], [7.017, 0.026, 19.932], [3.466, 7.856, 19.603], [1.012, 2.451, 17.647], [6.956, 4.004, 18.304], [1.642, 2.46, 23.099], [8.688, 6.619, 19.476], [5.141, 7.708, 23.097], [1.615, 5.08, 18.011], [3.628, 7.292, 13.782], [10.394, 5.045, 21.991], [3.392, 6.412, 23.466], [1.646, 6.456, 21.508], [10.39, 8.856, 23.522], [3.392, 10.293, 21.996], [10.433, 9.259, 18.29], [6.891, 6.415, 23.466], [6.892, 8.857, 23.523], [8.643, 1.213, 21.514], [1.553, 1.506, 19.343], [1.644, 3.927, 21.704], [9.136, 8.663, 15.567], [3.393, 3.606, 23.522], [3.393, 5.045, 21.992], [8.641, 7.711, 23.093], [5.143, 2.461, 23.096], [3.394, 1.164, 23.466], [8.621, 1.437, 19.402], [1.638, 1.206, 21.516], [6.956, 7.847, 19.636], [3.637, 4.587, 13.815], [6.892, 10.299, 21.998], [10.304, 3.995, 18.167], [10.408, 0.048, 19.852], [5.667, 5.842, 14.56], [8.642, 2.461, 23.1], [3.345, 0.133, 19.763], [10.319, 2.637, 19.753], [6.896, 1.166, 23.474], [8.6, 5.264, 18.002], [5.214, 3.061, 17.766], [1.722, 6.667, 19.309], [6.323, 1.098, 12.717], [1.55, 2.174, 12.196], [3.501, 5.849, 16.133], [6.217, 6.065, 16.051], [0.111, 5.226, 15.399], [1.134, 2.535, 16.101], [3.425, 0.046, 16.316], [8.719, 7.944, 17.816], [1.945, 0.381, 16.34], [4.124, 0.498, 15.016], [0.156, 3.521, 14.076], [0.923, 0.208, 13.964], [5.664, 5.554, 17.498], [7.572, 6.595, 15.85], [9.755, 1.013, 12.802], [1.148, 1.135, 15.322], [0.119, 5.198, 13.855], [6.433, 5.232, 13.164], [3.284, 7.128, 12.104], [5.203, 8.221, 17.77], [9.343, 2.681, 13.336], [5.635, 2.224, 13.411], [6.559, 3.51, 13.411], [2.749, 3.23, 15.973]]}, "structure_after_r2SCAN": {"cell_angstrom": [10.5, 10.5, 29.0], "elements": "O O O O O O Si Si O Si Si O Si Si O O O Si O O O O O Si O Si O O O O O O Si O O Si Si Si O Si O O O O Si O O O Si O O Si Si Si O Si O O O Si O Si O O O Si O O O Si O O O Hf O Hf O O Hf O O O O O Hf Hf O O O O O O Hf O Hf O O O O Hf O O O O O O Hf Hf Hf Hf O O Hf O O O Hf Hf O O O Hf O O O Hf Hf Hf O Hf O O O Hf Hf O O Hf O O O O O Hf O Be O Be Be Be O O Be Be Be Be O O Be O O Be Be O O Be O O", "tags": "010010110101110000001111100001100101110110010101000011100010001111111111211221122212122212112112111122211112121122222122212122222121121112112111111111111111111111111111", "positions_angstrom": [[6.141, 8.973, 7.771], [8.377, 5.17, 13.12], [9.391, 1.949, 9.53], [10.166, 5.298, 6.724], [1.019, 7.682, 10.223], [6.963, 2.756, 8.883], [8.344, 3.204, 9.644], [9.169, 7.152, 16.34], [1.742, 6.793, 5.952], [4.708, 8.8, 10.867], [8.683, 5.002, 7.331], [8.63, 0.305, 11.577], [4.289, 5.94, 14.67], [3.47, 8.948, 13.688], [5.403, 3.307, 6.925], [3.148, 7.397, 8.129], [1.824, 9.548, 8.454], [3.17, 6.574, 6.725], [3.683, 3.306, 8.903], [4.172, 9.455, 9.52], [6.111, 9.43, 11.295], [9.907, 10.288, 13.935], [7.646, 9.148, 13.328], [2.841, 3.854, 10.189], [2.165, 6.332, 12.028], [0.199, 6.823, 6.475], [8.494, 9.266, 7.047], [4.538, 7.1, 5.996], [6.724, 8.22, 5.475], [2.196, 2.672, 10.99], [0.429, 3.737, 15.779], [7.877, 6.436, 7.109], [0.592, 8.653, 9.041], [1.752, 5.033, 9.774], [10.077, 9.801, 9.524], [9.033, 0.417, 9.977], [1.188, 6.172, 10.797], [7.142, 10.248, 12.273], [7.638, 0.006, 9.285], [9.108, 8.901, 13.979], [4.439, 1.99, 14.202], [3.407, 5.007, 6.976], [8.854, 4.558, 8.904], [10.215, 5.735, 11.36], [5.357, 8.448, 6.414], [10.604, 6.493, 16.171], [4.016, 9.436, 6.756], [0.93, 0.938, 12.618], [8.147, 7.855, 6.265], [7.968, 3.675, 6.645], [6.979, 1.038, 6.938], [7.304, 10.127, 7.758], [3.31, 3.199, 14.427], [5.212, 5.586, 10.497], [4.044, 4.606, 11.002], [4.506, 4.257, 7.892], [0.11, 7.644, 7.877], [5.345, 5.358, 8.805], [4.729, 9.806, 14.102], [3.329, 9.028, 8.204], [9.567, 7.525, 5.497], [6.842, 2.643, 7.273], [8.102, 3.359, 11.211], [5.728, 0.167, 18.085], [3.513, 8.845, 12.004], [8.232, 3.524, 12.799], [6.332, 5.549, 11.623], [2.039, 9.371, 14.171], [4.586, 7.143, 10.782], [9.802, 5.999, 12.894], [9.697, 7.562, 13.241], [1.894, 3.028, 13.631], [10.819, 3.622, 23.573], [3.895, 9.369, 18.158], [10.818, 7.812, 19.722], [10.817, 10.313, 22.047], [5.568, 9.195, 21.76], [7.253, 5.308, 19.908], [5.603, 6.761, 19.344], [5.567, 6.473, 21.561], [5.568, 3.943, 21.751], [7.316, 3.624, 23.57], [9.089, 10.416, 18.006], [9.067, 9.198, 21.755], [5.412, 1.627, 19.392], [7.318, 5.062, 22.041], [10.82, 6.429, 23.513], [10.815, 1.18, 23.524], [7.248, 2.561, 19.758], [2.067, 9.193, 21.756], [10.813, 5.329, 19.923], [4.035, 5.35, 19.577], [2.067, 7.721, 23.144], [3.619, 2.662, 19.204], [3.944, 4.323, 17.678], [9.068, 3.948, 21.758], [1.919, 0.006, 17.911], [2.096, 8.09, 17.914], [8.963, 2.763, 17.909], [7.312, 9.373, 18.357], [5.575, 1.222, 21.563], [9.068, 6.475, 21.558], [3.815, 8.869, 23.575], [7.418, 0.036, 19.963], [3.888, 7.863, 19.642], [1.392, 2.42, 17.706], [7.371, 3.984, 18.336], [2.068, 2.474, 23.149], [9.096, 6.615, 19.529], [5.567, 7.722, 23.147], [2.012, 5.068, 18.066], [3.791, 7.262, 13.78], [10.82, 5.06, 22.041], [3.818, 6.426, 23.516], [2.072, 6.47, 21.558], [10.816, 8.87, 23.572], [3.818, 10.307, 22.046], [10.838, 9.232, 18.352], [7.317, 6.43, 23.516], [7.318, 8.871, 23.573], [9.069, 1.228, 21.564], [1.967, 1.496, 19.401], [2.07, 3.941, 21.754], [8.992, 8.565, 15.541], [3.819, 3.62, 23.572], [3.819, 5.059, 22.042], [9.067, 7.725, 23.143], [5.569, 2.476, 23.146], [3.82, 1.178, 23.516], [9.041, 1.42, 19.448], [2.064, 1.221, 21.566], [7.366, 7.851, 19.679], [3.898, 4.594, 13.86], [7.318, 10.313, 22.048], [10.721, 3.979, 18.27], [10.822, 0.042, 19.901], [5.928, 5.922, 14.563], [9.068, 2.475, 23.15], [3.765, 0.136, 19.812], [10.737, 2.636, 19.84], [7.322, 1.18, 23.524], [9.055, 5.237, 18.093], [5.627, 3.025, 17.808], [2.137, 6.652, 19.363], [6.54, 1.076, 12.838], [1.717, 2.163, 12.292], [3.838, 5.849, 16.184], [6.495, 5.998, 16.081], [0.392, 5.243, 15.416], [1.434, 2.524, 16.16], [3.774, 0.049, 16.336], [9.099, 7.892, 17.833], [2.292, 0.38, 16.416], [4.372, 0.478, 14.989], [0.375, 3.514, 14.14], [1.101, 0.163, 14.084], [5.97, 5.505, 17.551], [7.948, 6.226, 15.974], [9.937, 1.008, 12.918], [1.412, 1.092, 15.418], [0.274, 5.148, 13.865], [6.606, 5.252, 13.156], [3.395, 7.115, 12.113], [5.619, 8.197, 17.8], [9.513, 2.672, 13.36], [5.838, 2.223, 13.461], [6.727, 3.515, 13.457], [3.067, 3.23, 16.024]]}, "run_times": ["melt and quench of 2 cells with the learned potential PET-MAD, 64 runs (168 atoms): 2,757 to 4,748 s each on 4 vCPUs (AMD EPYC, Intel Xeon).", "r²SCAN relaxation, 128 runs (168 atoms): 110 to 756 s each on 16 vCPUs (AMD EPYC, Intel Xeon).", "HSE06 single point, 4 runs (168 atoms): 396 to 638 s each on 16 vCPUs (AMD EPYC, Intel Xeon)."]}